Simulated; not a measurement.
{"formula": "Sr2Pd3AuGa4", "space_group": "P-4m2", "property": "Bader charges", "method": {"name": "r²SCAN, with Bader's analysis of the density", "program": "our DFT code", "known_error": "In our tests on over 100 crystals, our DFT code's and VASP's mean charges of an element differed by 0.01 e in the median, and by about 0.3 e at most, in perchlorates, where our DFT code's match a calculation with all the electrons."}, "notes": ["Sites are numbered by element in the order of the structure's list, and are given only where an element's atoms differ by 0.05 e or more.", "A Bader charge is not an oxidation state: in a salt it's usually smaller, and in an alloy it also counts how the atoms share the space.", "Our own script averages the atoms' charges, and gives any maximum of the density on a bond between two like atoms of a non-metal or metalloid to those atoms.", "Electrons between the atoms, as in an electride, count as an atom's unless the density has a maximum there.", "The values leave out spin–orbit coupling."], "values": {"mean_charges_e": {"Sr": 1.42, "Pd": -0.93, "Au": -0.96, "Ga": 0.22}, "charges_of_unlike_sites_e": {"Pd1": -0.69, "Pd2": -1.04, "Ga1": 0.18, "Ga2": 0.19, "Ga3": 0.26}, "mean_basin_volumes_Å3": {"Sr": 18.5, "Pd": 23.9, "Au": 25.1, "Ga": 17.4}}, "structure": {"cell": {"a": 4.49, "c": 10.077}, "sites": [["Sr", "2g", 0, 0.5, 0.2484], ["Pd", "1a", 0, 0, 0], ["Pd", "2g", 0, 0.5, 0.6234], ["Au", "1b", 0.5, 0.5, 0], ["Ga", "1c", 0.5, 0.5, 0.5], ["Ga", "1d", 0, 0, 0.5], ["Ga", "2g", 0, 0.5, 0.8741]], "relaxed_in": "r²SCAN", "starting_structure": "a calculated one from the Alexandria database"}, "ground_state": {"method": "r²SCAN", "program": "our DFT code", "energy_above_hull_meV_per_atom": 32, "magnetic_order": "none"}, "run_times": {"this_property": ["Our DFT code, r²SCAN single point with Bader charges (10 atoms, 432 k-points): 46 s on 4 vCPUs (AMD EPYC)."]}}